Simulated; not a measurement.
{"material": "amorphous As₃₃Se₆₇", "nominal_atomic_percent": {"As": 33.0, "Se": 67.0}, "how_its_cells_were_made": "A learned potential (a NEP) cooled 6 melts of about 100 atoms (starting temperature 1200 K) at 0.7 K/ps, under 0.3 GPa, and another, PET-MAD, annealed them. VASP, in r²SCAN+rVV10 without spin, then relaxed each glass's atoms and volume at 0 K. The melts were cooled under a load, which was chosen to bring six trial glasses near their measured densities. So fast a quench leaves more disorder than a real glass has, and the composition may really crystallise or unmix.", "cell": "Number 4 of 6. One cell's values scatter about the glass's.", "atoms_in_the_cell": {"As": 34, "Se": 69}, "structure": {"method": "A learned potential's quench, last relaxed in r²SCAN+rVV10 by our DFT code.", "cubic_cell_side_angstrom": 14.475, "positions_angstrom": {"As": [[10.11, 2.76, 11.67], [13.88, 9.41, 4.75], [5.89, 6.53, 8.14], [11.4, 13.88, 1.29], [0.7, 6.5, 3.5], [6.54, 2.22, 11.26], [11.12, 10.59, 13.5], [4.16, 0.34, 9.2], [3.4, 3.88, 6.86], [2.87, 2.73, 13.45], [10.95, 13.69, 5.61], [13.98, 11.68, 1.8], [1.96, 6.84, 0.03], [11.82, 2.28, 5.14], [6.4, 9.81, 4.48], [3.86, 10.82, 6.87], [3.84, 0.38, 0.94], [10.37, 10.49, 7.97], [9.25, 4.38, 0.15], [14.22, 3.95, 13.52], [0.71, 2.25, 8.67], [7.72, 5.96, 11.82], [4.65, 11.09, 1.18], [12.1, 2.96, 1.52], [1.1, 12.85, 9.7], [4.43, 7.56, 11.37], [14.16, 9.39, 12.38], [6.67, 12.71, 6.18], [7.62, 9.43, 10.61], [8.1, 1.2, 6.98], [5.89, 4.37, 14.02], [13.29, 0.57, 11.81], [10.29, 4.94, 6.56], [12.23, 7.11, 10.28]], "Se": [[6.97, 4.56, 7.25], [7.56, 0.08, 4.88], [1.64, 4.39, 12.12], [4.37, 2.15, 4.11], [5.72, 11.32, 13.42], [1.35, 4.46, 7.95], [6.04, 12.47, 2.51], [4.85, 5.52, 10.12], [4.19, 6.12, 6.44], [7.92, 11.82, 13.87], [6.31, 7.57, 12.93], [8.97, 9.66, 14.09], [6.19, 14.33, 1.09], [8.63, 1.14, 10.65], [12.49, 3.96, 6.76], [2.39, 1.64, 10.28], [11.74, 10.58, 2.21], [12.65, 7.49, 7.93], [9.63, 3.3, 4.87], [5.27, 0.2, 11.33], [7.11, 13.84, 8.26], [13.34, 3.29, 3.51], [3.21, 0.31, 3.25], [9.59, 6.36, 13.31], [6.47, 8.59, 2.38], [6.84, 2.16, 13.64], [0.94, 10.91, 3.55], [13.26, 7.9, 2.97], [13.45, 13.9, 2.55], [7.98, 10.42, 8.42], [9.97, 11.45, 5.8], [8.98, 4.14, 8.49], [5.24, 9.31, 9.94], [2.63, 3.68, 4.59], [14.47, 0.27, 5.48], [10.21, 12.3, 2.69], [11.59, 3.08, 9.78], [1.52, 9.19, 13.86], [3.49, 12.53, 9.71], [10.99, 10.46, 11.07], [3.86, 4.02, 0.77], [8.74, 8.07, 2.59], [10.36, 0.52, 7.55], [12.98, 4.79, 10.61], [1.07, 7.82, 5.51], [14.22, 5.96, 0.44], [1.67, 0.73, 7.04], [7.67, 8.23, 5.93], [2.55, 7.48, 2.27], [0.77, 10.55, 9.01], [13.77, 13.09, 13.15], [4.08, 9.38, 4.86], [1.41, 11.08, 6.8], [12.4, 13.79, 9.92], [10.35, 1.39, 2.22], [1.4, 12.73, 12.1], [4.26, 13.0, 5.95], [10.47, 12.72, 10.74], [0.05, 7.46, 10.95], [8.29, 6.57, 4.36], [8.49, 7.27, 9.94], [13.14, 12.95, 6.35], [10.56, 8.2, 7.1], [12.32, 8.52, 13.7], [2.86, 12.67, 0.72], [0.93, 2.2, 0.29], [10.85, 5.0, 1.81], [7.24, 4.83, 1.45], [11.31, 1.17, 13.04]]}}, "density": {"method": "The volume that VASP's r²SCAN+rVV10 gave after the learned potential's quench.", "known_error": "It was about 4% under the measured density in 32 chalcogenide glasses and films.", "g_per_cm3": 4.38}, "thermal_conductivity": {"method": "Calculated by the harmonic theory of Allen and Feldman, in r²SCAN+rVV10 without spin, by our plane-wave PAW DFT code. That relaxed the cell's atoms again at its volume, to 0.003 eV/Å, and found its force constants by perturbation theory, at 300 eV and Γ. They were interpolated to 4×4×4 wavevectors, with the long-ranged forces of the Born charges. A mode's diffusivity sums its couplings to the others by the heat flux, and we gave that sum's delta function a Gaussian's standard deviation of 0.36 meV, which is four spacings of the lower half of the modes. The modes have Bose–Einstein statistics, and the structure is frozen at every temperature. Anharmonicity, the long free paths of sound waves, any electrons' heat and a film's interfaces are left out.", "known_error": "It usually reads low, and it failed its check on changes. For about 35 chalcogenide glasses and films at room temperature, it gave a median of about 0.75 of the measured value, and 0.6 to 1.15 for eight in ten. Most bulk selenides read about 0.7, as did Ge₂Sb₂Te₅, the best-measured film, while one laboratory's films and two Te-rich glasses mostly read high. It followed the changes among bulk Ge–Ga–Se glasses, but among like tellurides it did worse than assuming none. Other temperatures are unchecked, and many such glasses soften or crystallise below 600 K.", "at_300_k_w_per_m_k": 0.151, "along_x_y_and_z_at_300_k_w_per_m_k": [0.136, 0.155, 0.161], "by_temperature_w_per_m_k": {"100 K": 0.135, "150 K": 0.144, "200 K": 0.148, "250 K": 0.15, "300 K": 0.151, "400 K": 0.152, "500 K": 0.153, "600 K": 0.153}}, "dielectric_response": {"method": "Perturbation theory in r²SCAN+rVV10 by our DFT code, on one shifted k-point, with the ions' part from the harmonic modes at Γ. One soft mode can dominate that part in a cell.", "known_error": "These weren't checked against measurements, and defect levels in a quenched cell's gap can inflate them. In 99 chalcogenide cells the electronic constant was a median 6% above that of a method in VASP, and the static one 9%.", "electronic_dielectric_constant": 8.04, "static_dielectric_constant": 10.3, "mean_born_charges_e": {"As": 1.69, "Se": -0.83}}, "run_times": ["r²SCAN+rVV10 relaxation, perturbation theory with a field and Allen–Feldman sums in our DFT code (103 atoms): 1,334 s on 16 vCPUs (AMD EPYC)."]}